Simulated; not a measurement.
{"formula": "Ba3SiF", "space_group": "C2/m", "property": "Bader charges", "method": {"name": "r²SCAN+rVV10, with Bader's analysis of the density", "program": "our DFT code", "known_error": "In our tests on over 100 crystals, our DFT code's and VASP's mean charges of an element differed by 0.01 e in the median, and by about 0.3 e at most, in perchlorates, where our DFT code's match a calculation with all the electrons."}, "notes": ["Sites are numbered by element in the order of the structure's list, and are given only where an element's atoms differ by 0.05 e or more.", "A Bader charge is not an oxidation state: in a salt it's usually smaller, and in an alloy it also counts how the atoms share the space.", "Our own script averages the atoms' charges, and gives any maximum of the density on a bond between two like atoms of a non-metal or metalloid to those atoms.", "Electrons between the atoms, as in an electride, count as an atom's unless the density has a maximum there.", "The remaining notes are on the crystal's structure and ground state.", "r²SCAN+rVV10 can give a metal moments that are too large, or that the real one lacks, and can choose the wrong order."], "caution": "The crystal's structure or ground state is in some doubt; see the notes after the results.", "values": {"mean_charges_e": {"Ba": 0.86, "Si": -1.69, "F": -0.9}, "charges_of_unlike_sites_e": {"Ba1": 1.13, "Ba2": 0.67, "Ba3": 0.79}, "mean_basin_volumes_Å3": {"Ba": 41.9, "Si": 39.9, "F": 17.0}}, "structure": {"cell": {"a": 14.701, "b": 4.885, "c": 12.144, "beta": 123.17}, "sites": [["Ba", "4i", 0.1116, 0, 0.4275], ["Ba", "4i", 0.3444, 0, 0.1583], ["Ba", "4i", 0.3676, 0, 0.8363], ["Si", "4i", 0.0485, 0, 0.9351], ["F", "4i", 0.325, 0, 0.5921]], "relaxed_in": "r²SCAN+rVV10", "starting_structure": "a calculated one from the Alexandria database"}, "ground_state": {"method": "r²SCAN+rVV10", "program": "our DFT code", "energy_above_hull_meV_per_atom": 96, "magnetic_order": "ferromagnetic", "kind_of_order_is_decided_in_this_method": false}, "notes_on_the_results": {"notes": ["The remaining notes are on the crystal's structure and ground state.", "The crystal's strongest bonds, judged by their lengths, formed layers before its relaxation, and now form a three-dimensional network.", "The magnetic order is undecided, since a rougher run with opposed spins, which are slight within the atomic spheres, ended near or below parallel spins and wasn't followed up."]}, "run_times": {"this_property": ["Our DFT code, r²SCAN+rVV10 single point with Bader charges (10 atoms, 240 k-points, spin-polarised): 34 s on 16 vCPUs (AMD EPYC)."]}}